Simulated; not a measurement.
{"property": "adsorption energy", "adsorbate": "SiH2(NEt2)2", "adsorbate_name": "bis(diethylamino)silane", "adsorbate_formula": "C8H22N2Si", "surface": "Mo(110), with half a layer of O in threefold hollows (2×1)", "series": ["Adsorption of the disubstituted silanes, SiH2X2, on Mo(110), with half a layer of O in threefold hollows (2×1), changing the group X", "Adsorption of SiH2(NEt2)2 on metals with adsorbed O, changing the metal, with its usual cover of O", "Adsorption of SiH2(NEt2)2 on the metals, nitrides and oxides that meet in selective deposition, changing the surface"], "definition": "The energy of the slab with one adsorbate, less those of the relaxed clean slab and the free adsorbate, so that a negative one means binding. It has no zero-point, thermal or spin–orbit term.", "method": "Plane-wave PAW DFT, with a dipole correction and Gaussian smearing of 0.2 eV, extrapolated to none. r²SCAN+rVV10 relaxed the slabs at a cutoff of 570 eV with a shifted 2×2 mesh, and their energies are single points with a shifted 3×3 mesh. rev-vdW-DF2 and vdW-DF2 each relaxed the lowest structure and its references again, with no search of its own (so a looser form may be lower in it) and with the slab scaled to its own lattice, at 510 eV (570 for vdW-DF2). The free adsorbate is in a box, at Γ with 0.01 eV of smearing, relaxed from a conformer that the learned potential OrbMol chose. The DFT code's cutoffs are the middle of a smooth edge, and its single points have its search for lower electronic states. The slab's runs have no spin.", "slab": "The slab was cut from the bulk crystal, with 4 atomic layers. The lowest 2 are held at the bulk's places. Its pattern was then repeated in a wider cell. Its cell has 104 Mo and 13 O, and one adsorbate on one side, which is 0.55 per nm².", "search": "The learned potential PET-MAD with D3 and another learned potential proposed poses from 240 starts and 48 further moves. DFT took a few steps in 13 trials, and went on to relax 7. The search was for the whole molecule, and didn't look for its reactions, whose products may lie much lower. Starts were put in contact, so a barrier may lie between the gas and a structure here.", "known_errors": "This sort of face wasn't checked against measurements. On others r²SCAN+rVV10 mostly bound small adsorbates too strongly, with mean errors of 23% for atoms, radicals and CO on bare metals, 31% for other molecules there and 41% on bare conducting compounds. Against the RPA on its own structures, on Cu, Ru, Mo and TiN, r²SCAN+rVV10 bound molecules more strongly by 0.42 eV on average (44%, in 38 cases), and atoms and radicals by 0.45 eV (12%, in 17). rev-vdW-DF2 did so by 21% and 13%. In 70 random cases, two searches that were at least as thorough as this one differed by over 0.05 eV in five (by up to 1.2 eV, or about 50%), and in a sixth only one of them found a minimum with the molecule whole. So a lower structure is missed in a few per cent or more. In 25 cases, 1.3 to 2 times the area moved the energy by 0.02 eV on average (1%), and 0.19 at most. On ten metallic faces two more held layers moved CO's and O's energies by 0.06 eV on average (2%), and by 0.13 at most.", "notes": ["The pattern of O is borrowed from W(110)."], "adsorption_energy_eV": {"r²SCAN+rVV10": -1.46, "rev-vdW-DF2": -1.26, "vdW-DF2": -0.98}, "agreement": "The 3 functionals agree on the sign. They span 0.48 eV, or 33% of r²SCAN+rVV10's value.", "lower_product_from_another_start": {"about": "So in r²SCAN+rVV10 the whole adsorbate is at best metastable. The barrier to this wasn't calculated and may be high, and other products may lie lower.", "binding": "It is split into C8H21N2Si (bonded to the surface's O) and H (bonded to the surface's Mo). Within the adsorbate 1 Si–H bond opened.", "energy_from_the_same_zero_eV": {"r²SCAN+rVV10": -2.46, "rev-vdW-DF2": -2.11, "vdW-DF2": -1.63}}, "log10_of_the_desorption_rate_per_s": {"about": "Only an estimate, which takes the binding energy for the barrier. Its prefactor of 1e16 per second is assumed, and could be off by two or three powers of ten. Each 0.1 eV of error in the energy is about another, and r²SCAN+rVV10 mostly binds too strongly, so the true rate is probably higher, and may lie outside the range. A reaction may come first.", "150 °C": {"r²SCAN+rVV10": -1, "range_over_the_functionals": [-1, 4]}, "300 °C": {"r²SCAN+rVV10": 3, "range_over_the_functionals": [3, 7]}}, "in_r²SCAN+rVV10": {"geometry": {"about": "A bond here is a distance within 0.4 Å of the sum of two covalent radii, or 0.3 Å with H.", "binding": "1 of its H is bonded to 1 Mo of the surface.", "bonds_to_the_surface": {"adsorbate H (which had bonds to 1 Si) to surface Mo (which had 1 O among its neighbours)": {"ang": [1.94], "bond_index_ICOBI": [0.2]}}, "height_of_its_lowest_Si_over_the_outermost_O_ang": 2.16, "its_most_changed_bonds_free_and_adsorbed_ang": {"Si–H": [[1.491, 1.644], [1.489, 1.472]], "Si–N": [[1.713, 1.689], [1.711, 1.692]], "C–N": [[1.455, 1.466], [1.457, 1.467], [1.455, 1.464], [1.458, 1.46]]}, "largest_move_in_the_slab_but_for_H_ang": {"Mo": 0.1}, "shortest_distance_to_its_periodic_images_ang": 6.28}, "parts_of_the_energy_eV": {"straining_the_slab": 0.09, "straining_the_adsorbate": 0.5, "between_its_periodic_images_without_the_slab": 0.0, "joining_the_two_in_those_shapes": -2.05}, "rVV10's_term_within_the_whole_eV": -0.84, "bader_charges_e": {"net_on_the_adsorbate's_atoms": 0.18, "at_its_closest_bonds_before_and_after": {"adsorbate H (which had bonds to 1 Si)": [-0.72, -0.65], "surface Mo (which had 1 O among its neighbours)": [0.38, 0.46]}}, "dipole_of_the_free_adsorbate_debye": 1.08, "work_function_clean_and_covered_eV": [5.18, 4.26], "d_band_centre_of_the_clean_site_from_the_fermi_level_eV": {"Mo": -0.36}, "structure": {"about": "In Å, from the slab's nearest atom, with z along the outward normal.", "cell_ang": [[13.704, 0.0, 0.0], [-5.41, 13.261, 0.0], [0.0, 0.0, 32.0]], "adsorbate": ["Si 0.43 0.37 3.25", "H -0.78 -0.47 3.26", "H 0.67 0.73 1.67", "C 1.82 3.74 4.15", "C 1.02 2.64 4.84", "N 0.14 1.88 3.96", "C -1.09 2.56 3.56", "C -2.20 2.46 4.60", "H 2.47 3.33 3.38", "H 1.16 4.46 3.68", "H 2.43 4.27 4.88", "H 1.70 1.93 5.33", "H 0.41 3.07 5.64", "H -0.88 3.60 3.31", "H -1.45 2.11 2.62", "H -1.89 2.90 5.55", "H -2.47 1.41 4.77", "H -3.09 2.99 4.25", "C 1.85 -2.07 5.68", "C 1.68 -1.88 4.18", "N 1.80 -0.48 3.76", "C 3.11 0.16 3.94", "C 4.28 -0.68 3.46", "H 1.11 -1.50 6.23", "H 2.84 -1.75 6.01", "H 1.74 -3.12 5.94", "H 2.41 -2.48 3.62", "H 0.70 -2.24 3.86", "H 3.10 1.11 3.40", "H 3.27 0.41 5.00", "H 4.43 -1.58 4.06", "H 4.13 -0.99 2.42", "H 5.20 -0.08 3.50"], "nearest_atoms_of_the_slab": ["Mo 0.00 0.00 0.00", "Mo 1.67 1.99 -0.03", "O -0.31 -1.72 1.12", "O -1.74 4.49 1.09", "O 2.23 -2.68 1.08", "O 3.31 2.42 1.10", "O 0.77 3.46 1.09", "Mo -0.87 3.01 -0.04", "Mo 5.07 -2.08 -0.09", "O 5.83 1.40 1.10", "O -2.82 -0.64 1.11", "Mo 2.56 -1.07 -0.11", "O 4.76 -3.69 1.10", "Mo -2.50 0.98 -0.08", "Mo 4.18 0.96 -0.03", "Mo 6.71 -0.06 -0.03", "Mo 3.63 4.04 -0.08", "Mo -3.40 4.02 -0.02", "Mo 1.11 5.07 -0.10", "Mo -1.94 -2.10 -0.03"]}}, "as_the_other_functionals_relaxed_it": {"rev-vdW-DF2": {"lattice_longer_by_percent": 0.1, "bond_from_its_H_to_Mo_ang": 1.95}, "vdW-DF2": {"lattice_longer_by_percent": 2.7, "bond_from_its_H_to_Mo_ang": 2.04}}, "orbital_levels_from_the_vacuum_eV": {"about": "An empty level within 1.2 eV of the vacuum is left out.", "r²SCAN+rVV10": {"free_adsorbate": {"highest_filled": -4.99}}}, "runs_below": "They are those on the slab with its adsorbate, and any that ran out of memory. The references' had like inputs, and are left out with their warnings. The first steps were stopped after six on purpose, which the DFT code can call a failure.", "run_times": ["relaxations with a learned potential, and not DFT (150 atoms): 34 s on one shared H100.", "search for poses with the learned potential PET-MAD-S 1.6.0 and D3 (150 atoms): 2,076 s on 16 vCPUs (Intel Xeon).", "r²SCAN+rVV10 first steps from several poses in the DFT code, 4 runs (150 atoms): 1,223 to 2,869 s each on 16 vCPUs (AMD EPYC, Intel Xeon).", "r²SCAN+rVV10 relaxation, 7 runs (150 atoms): 1,499 to 3,800 s each on 16 vCPUs (AMD EPYC, Intel Xeon).", "r²SCAN+rVV10 single point, 4 runs (150 atoms): 328 to 722 s each on 32 vCPUs (AMD EPYC, Intel Xeon).", "rev-vdW-DF2 relaxation, 2 runs (150 atoms): 650 to 778 s each on 16 vCPUs (AMD EPYC, Intel Xeon).", "rev-vdW-DF2 single point, 2 runs (150 atoms): 104 to 161 s each on 32 vCPUs (AMD EPYC, Intel Xeon).", "vdW-DF2 relaxation, 2 runs (150 atoms): 827 to 1,127 s each on 16 vCPUs (AMD EPYC, Intel Xeon).", "vdW-DF2 single point, 2 runs (150 atoms): 128 to 144 s each on 32 vCPUs (AMD EPYC)."]}